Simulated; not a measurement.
{"material": "amorphous SiO₂/largely crystalline HfO₂ with an oxide layer of 75% Ba and 25% Lu", "family": "dipole layers between amorphous silica and largely crystalline hafnia", "design": {"dopant": "Ba", "codopant": "Lu", "share": 25}, "added_cations_1e14_per_cm2": {"Ba": 5.44, "Lu": 1.81}, "method": "Learned potentials made this structure. NEP89 quenched the two films, and PET-MAD relaxed them, and then, with every mass set to 25 u, melted the middle of the stack at 5000 K, held it at 3200 K for 4.5 ps, cooled it to 1400 K in 9 ps and then to 100 K, and relaxed it. r²SCAN at 500 eV (PAW, Γ point, dipole correction) then relaxed it for up to 12 steps, towards 0.12 eV/Å. Atoms tagged 0 stayed where the potentials put them, and those tagged 2 moved as one body. The undoped stacks' and crystalline oxides' values were calculated beforehand in the DFT code, with the same PAW files. A threshold shift is the vacuum step of a blank, which is the same stack with a layer of HfO₂, less this stack's.", "check_against_measurements": "This method missed its check: for six elements, differences between mean shifts were 0.32 V off, where 0.25 was allowed and predicting no change gives 0.44. That supports a large change's direction, and not its size. The other quantities are unchecked. No measured shift was compared for Ba. No measured shift was compared for Lu.", "limits": "There is no silicon channel, gate metal or fixed charge, and the layer was put at the interface by hand. The potentials have no explicit long-range electrostatics. PET-MAD's energies favour large dipoles more than r²SCAN's do, so it probably exaggerates differences between layers. The slab's free faces can set its gap. The melt's height is fixed by an assumed volume for each oxide, which the added thickness mostly repeats.", "note": "This is one small glass. Its step scatters from glass to glass by 0.6 to 1.2 V, depending on the layer, so only the mean of many is a prediction. A state's shares are as the DFT code divides it among the atoms, and another division would give other shares.", "zero_of_the_shifts": "The blank only adds HfO₂ to HfO₂, which should shift nothing, yet its vacuum step lies 0.26 ± 0.05 V from that of the stack with no layer, for an unknown cause. So the zero of these shifts is unsure by about that much, and those from the blank were mostly more negative than the measured ones.", "threshold_shift_of_all_cells_V": {"mean": -1.091, "standard_error": 0.083, "cells": 128, "mean_from_the_stack_with_no_layer": -0.827}, "r2SCAN": {"vacuum_step_hafnia_less_silica_eV": 0.7, "slab_gap_eV": 3.171, "highest_filled_state_shares": {"O": 0.88, "Si": 0.0, "Hf": 0.01, "Ba": 0.07, "Lu": 0.04}, "lowest_empty_state_shares": {"O": 0.68, "Si": 0.24, "Hf": 0.01, "Ba": 0.06, "Lu": 0.01}, "threshold_shift_V": -2.088, "largest_force_left_eV_per_angstrom": 0.06, "dopants": {"Ba": {"effective_coordination_number": 4.51, "oxygen_bond_angstrom": 2.653, "share_of_its_oxygens_on_Si": 0.28, "share_of_its_oxygens_on_Hf": 0.72}, "Lu": {"effective_coordination_number": 4.91, "oxygen_bond_angstrom": 2.194, "share_of_its_oxygens_on_Si": 0.36, "share_of_its_oxygens_on_Hf": 0.55}}, "Si_O_Si_bridges": 45, "oxygens_on_one_Si": 6, "O_O_bonds": 0}, "structure_from_the_learned_potentials": {"cell_angstrom": [10.5, 10.5, 29.0], "elements": "O O O Si O O Si Si O O O O O O Si O O Si Si O O O Si O O Si Si Si Si O O O Si Si O O O O O O O O O Si O Si O O O O O O Si Si Si O Si O Si O Si O O Si O Si Si O O O O O O O Hf O O O Hf O O O Hf O O O O Hf Hf Hf O Hf Hf Hf O Hf Hf O Hf O Hf Hf O O O Hf Hf O O O O O Hf O O O Hf O O O Hf Hf O Hf O Hf Hf O O O O O O O O O Hf O O O O O O O O Ba Ba Lu Ba O O Ba Ba O O O O Ba Lu O O", "tags": "00101011101100111000011000001111010101111000110011001100011111110000110021212221121112122211212111211121221221111212221222212111111222112222121211111111111111111", "positions_angstrom": [[1.993, 1.491, 8.635], [4.124, 2.274, 7.238], [10.39, 4.866, 11.586], [9.264, 4.665, 5.714], [8.513, 8.83, 9.664], [5.684, 2.677, 5.206], [4.472, 9.789, 9.318], [3.234, 0.664, 11.665], [8.139, 0.895, 10.025], [8.797, 4.752, 7.268], [6.381, 7.306, 8.284], [0.993, 5.798, 9.507], [2.145, 7.383, 7.698], [10.11, 0.345, 8.39], [3.903, 4.507, 10.622], [0.806, 8.445, 9.657], [4.034, 0.583, 10.204], [0.971, 0.713, 7.627], [4.201, 2.12, 5.632], [4.209, 0.537, 5.27], [8.827, 8.846, 5.723], [4.978, 4.108, 11.778], [8.702, 10.32, 8.971], [0.707, 1.694, 6.345], [6.186, 9.282, 5.703], [2.077, 8.446, 6.465], [9.853, 7.606, 6.033], [4.667, 9.713, 6.091], [6.473, 3.669, 12.405], [6.876, 6.879, 10.531], [6.581, 4.643, 8.812], [3.556, 3.443, 9.502], [0.854, 7.152, 8.663], [9.097, 3.936, 11.132], [7.365, 2.613, 7.337], [2.648, 2.06, 12.126], [4.688, 10.034, 7.679], [3.418, 8.618, 9.855], [2.568, 4.87, 11.489], [1.666, 7.23, 11.647], [2.003, 9.984, 11.563], [10.065, 7.369, 7.659], [2.804, 2.816, 5.059], [7.881, 3.848, 8.255], [5.925, 9.336, 9.917], [8.024, 1.279, 11.598], [1.689, 9.894, 7.07], [1.978, 3.761, 7.336], [9.251, 2.434, 11.805], [5.447, 9.998, 14.905], [3.549, 8.567, 5.79], [7.71, 10.076, 7.726], [2.014, 8.604, 10.727], [4.188, 0.508, 14.45], [2.926, 2.761, 8.205], [8.186, 3.61, 5.04], [1.425, 3.113, 5.951], [4.543, 5.822, 9.882], [7.021, 8.221, 9.538], [8.086, 0.027, 12.557], [6.048, 6.064, 9.322], [6.674, 2.148, 11.889], [4.222, 0.085, 12.827], [1.229, 5.718, 11.117], [9.304, 6.249, 5.297], [7.235, 2.443, 5.715], [7.643, 9.903, 6.116], [7.726, 0.898, 5.424], [8.864, 3.656, 9.55], [2.718, 0.142, 15.079], [0.268, 4.088, 5.38], [0.856, 7.983, 5.482], [8.357, 4.745, 23.907], [1.081, 5.953, 17.67], [1.813, 2.992, 23.531], [8.741, 7.137, 17.881], [8.355, 1.246, 23.903], [0.342, 9.994, 22.146], [9.728, 8.243, 22.432], [1.643, 8.539, 19.626], [4.585, 0.847, 20.332], [0.34, 2.995, 22.144], [9.039, 1.045, 16.889], [5.948, 7.056, 17.521], [9.75, 4.902, 15.803], [3.064, 10.0, 21.948], [7.269, 4.898, 19.164], [1.814, 9.994, 23.533], [1.814, 6.492, 23.527], [7.064, 6.493, 23.535], [1.74, 0.726, 19.611], [1.171, 2.775, 19.795], [4.48, 8.245, 22.429], [3.328, 9.829, 19.66], [3.108, 8.245, 23.899], [6.71, 10.423, 20.194], [5.322, 6.561, 19.525], [9.746, 8.125, 20.34], [7.061, 2.993, 23.532], [5.852, 9.859, 18.53], [8.422, 3.17, 19.59], [0.769, 4.059, 16.726], [0.665, 1.244, 23.959], [7.884, 2.484, 17.66], [3.108, 4.743, 23.898], [9.728, 1.244, 22.432], [10.479, 9.938, 19.591], [5.917, 8.247, 23.96], [5.59, 2.992, 22.141], [8.116, 9.658, 16.393], [9.892, 1.429, 20.311], [0.129, 10.244, 17.596], [7.244, 8.58, 17.865], [3.066, 6.495, 21.943], [1.954, 3.874, 15.109], [5.592, 6.495, 22.145], [4.475, 1.243, 22.432], [0.667, 4.746, 23.957], [1.77, 4.608, 20.144], [8.316, 9.994, 21.948], [7.063, 9.994, 23.532], [9.726, 4.744, 22.432], [8.358, 8.244, 23.905], [7.433, 10.023, 14.476], [0.667, 8.241, 23.958], [1.88, 6.425, 19.435], [8.598, 6.493, 19.788], [8.416, 10.069, 19.007], [4.288, 5.916, 14.556], [7.014, 7.778, 19.872], [2.265, 2.805, 18.019], [8.314, 6.494, 21.949], [0.342, 6.493, 22.138], [5.916, 4.743, 23.956], [7.013, 1.798, 20.048], [3.576, 6.505, 18.52], [4.479, 4.743, 22.427], [5.914, 1.243, 23.958], [3.061, 2.989, 21.944], [3.107, 1.245, 23.907], [4.747, 4.875, 20.343], [8.312, 2.997, 21.948], [4.448, 8.239, 20.353], [5.594, 9.995, 22.139], [0.227, 2.001, 16.227], [5.894, 7.041, 13.079], [0.592, 1.883, 13.721], [1.951, 0.847, 17.054], [10.056, 7.432, 15.833], [9.55, 4.786, 20.378], [7.818, 8.118, 14.257], [3.795, 7.763, 16.29], [4.863, 2.88, 18.891], [3.304, 9.915, 17.732], [6.309, 4.094, 13.91], [10.228, 3.24, 18.495], [4.5, 2.056, 14.763], [7.343, 4.721, 16.305], [3.789, 3.956, 14.075], [8.528, 1.171, 14.98], [7.716, 4.549, 11.747]]}, "structure_after_r2SCAN": {"cell_angstrom": [10.5, 10.5, 29.0], "elements": "O O O Si O O Si Si O O O O O O Si O O Si Si O O O Si O O Si Si Si Si O O O Si Si O O O O O O O O O Si O Si O O O O O O Si Si Si O Si O Si O Si O O Si O Si Si O O O O O O O Hf O O O Hf O O O Hf O O O O Hf Hf Hf O Hf Hf Hf O Hf Hf O Hf O Hf Hf O O O Hf Hf O O O O O Hf O O O Hf O O O Hf Hf O Hf O Hf Hf O O O O O O O O O Hf O O O O O O O O Ba Ba Lu Ba O O Ba Ba O O O O Ba Lu O O", "tags": "00101011101100111000011000001111010101111000110011001100011111110000110021212221121112122211212111211121221221111212221222212111111222112222121211111111111111111", "positions_angstrom": [[1.993, 1.491, 8.635], [4.124, 2.274, 7.238], [10.429, 4.816, 11.543], [9.264, 4.665, 5.714], [8.541, 8.772, 9.631], [5.684, 2.677, 5.206], [4.51, 9.774, 9.32], [3.425, 0.496, 11.737], [8.185, 0.846, 10.006], [8.797, 4.752, 7.268], [6.392, 7.275, 8.33], [0.991, 5.78, 9.469], [2.145, 7.383, 7.698], [10.11, 0.345, 8.39], [3.964, 4.428, 10.637], [0.843, 8.435, 9.67], [4.065, 0.561, 10.202], [0.971, 0.713, 7.627], [4.201, 2.12, 5.632], [4.209, 0.537, 5.27], [8.827, 8.846, 5.723], [5.098, 3.947, 11.689], [8.718, 10.27, 8.962], [0.707, 1.694, 6.345], [6.186, 9.282, 5.703], [2.077, 8.446, 6.465], [9.853, 7.606, 6.033], [4.667, 9.713, 6.091], [6.562, 3.479, 12.354], [6.879, 6.854, 10.584], [6.595, 4.636, 8.829], [3.611, 3.396, 9.483], [0.854, 7.152, 8.663], [9.162, 3.841, 11.116], [7.365, 2.613, 7.337], [2.998, 1.892, 12.38], [4.688, 10.034, 7.679], [3.458, 8.593, 9.829], [2.578, 4.752, 11.407], [1.752, 7.154, 11.597], [2.089, 9.934, 11.592], [10.065, 7.369, 7.659], [2.804, 2.816, 5.059], [7.881, 3.848, 8.255], [5.972, 9.34, 9.897], [8.153, 1.148, 11.596], [1.689, 9.894, 7.07], [1.978, 3.761, 7.336], [9.352, 2.343, 11.781], [5.856, 9.283, 14.576], [3.549, 8.567, 5.79], [7.71, 10.076, 7.726], [2.073, 8.563, 10.732], [4.606, -0.123, 14.35], [2.926, 2.761, 8.205], [8.186, 3.61, 5.04], [1.425, 3.113, 5.951], [4.562, 5.779, 9.927], [7.038, 8.185, 9.589], [8.324, -0.133, 12.488], [6.058, 6.043, 9.372], [6.774, 1.966, 11.852], [4.462, -0.3, 12.684], [1.278, 5.651, 11.07], [9.304, 6.249, 5.297], [7.235, 2.443, 5.715], [7.643, 9.903, 6.116], [7.726, 0.898, 5.424], [8.891, 3.61, 9.522], [3.188, -0.554, 15.01], [0.268, 4.088, 5.38], [0.856, 7.983, 5.482], [8.847, 3.796, 23.806], [1.467, 5.093, 17.743], [2.303, 2.043, 23.43], [9.115, 6.18, 17.706], [8.845, 0.297, 23.801], [0.831, 9.045, 22.044], [10.218, 7.294, 22.331], [2.155, 7.626, 19.584], [5.081, -0.086, 20.241], [0.829, 2.046, 22.042], [9.49, 0.073, 16.907], [6.309, 6.146, 17.394], [10.218, 3.949, 15.752], [3.554, 9.051, 21.846], [7.719, 3.98, 19.061], [2.303, 9.044, 23.432], [2.304, 5.543, 23.425], [7.554, 5.544, 23.433], [2.233, -0.219, 19.54], [1.668, 1.812, 19.797], [4.97, 7.296, 22.328], [3.831, 8.907, 19.573], [3.598, 7.296, 23.798], [7.197, 9.45, 20.11], [5.789, 5.59, 19.454], [10.247, 7.153, 20.209], [7.55, 2.044, 23.43], [6.309, 8.953, 18.438], [8.882, 2.24, 19.562], [1.194, 3.201, 16.864], [1.155, 0.295, 23.858], [8.353, 1.543, 17.644], [3.598, 3.794, 23.796], [10.217, 0.294, 22.33], [10.984, 8.986, 19.496], [6.406, 7.298, 23.858], [6.079, 2.043, 22.04], [8.458, 8.774, 16.235], [10.377, 0.462, 20.218], [0.632, 9.248, 17.487], [7.641, 7.654, 17.728], [3.556, 5.546, 21.842], [2.368, 3.021, 15.258], [6.082, 5.546, 22.043], [4.965, 0.294, 22.33], [1.156, 3.797, 23.856], [2.2, 3.662, 20.17], [8.805, 9.045, 21.847], [7.553, 9.045, 23.43], [10.215, 3.795, 22.331], [8.848, 7.294, 23.804], [7.866, 9.377, 14.312], [1.157, 7.292, 23.856], [2.311, 5.495, 19.549], [9.063, 5.571, 19.658], [8.904, 9.128, 18.854], [4.173, 5.343, 14.339], [7.486, 6.863, 19.74], [2.735, 1.919, 18.017], [8.804, 5.545, 21.848], [0.832, 5.544, 22.036], [6.405, 3.794, 23.855], [7.514, 0.82, 20.008], [3.983, 5.498, 18.573], [4.968, 3.794, 22.326], [6.404, 0.294, 23.856], [3.551, 2.04, 21.843], [3.596, 0.296, 23.806], [5.246, 3.892, 20.253], [8.801, 2.048, 21.846], [4.953, 7.307, 20.253], [6.084, 9.046, 22.037], [0.651, 1.116, 16.289], [5.944, 6.62, 13.21], [0.646, 1.531, 13.826], [2.414, -0.009, 16.977], [10.502, 6.555, 15.752], [9.992, 3.884, 20.293], [8.275, 7.57, 13.846], [3.933, 6.77, 16.411], [5.382, 1.905, 18.775], [3.759, 9.018, 17.638], [6.425, 3.77, 13.891], [10.698, 2.326, 18.52], [5.0, 1.387, 14.757], [7.804, 3.77, 16.31], [4.028, 3.236, 14.057], [9.018, 0.398, 15.002], [7.768, 4.422, 11.731]]}, "run_times": ["melt and quench of 2 cells with the learned potential PET-MAD, 64 runs (161 atoms): 1,954 to 5,116 s each on 4 vCPUs (AMD EPYC, Intel Xeon).", "r²SCAN relaxation, 128 runs (161 atoms): 110 to 1,022 s each on 16 vCPUs (AMD EPYC, Intel Xeon).", "HSE06 single point, 4 runs (161 atoms): 421 to 685 s each on 16 vCPUs (AMD EPYC, Intel Xeon)."]}